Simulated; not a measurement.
{"material": "amorphous Y₀.₇Si₀.₃O₁.₆₅ on monolayer MoS₂", "family": "amorphous insulators on monolayer channels", "design": {"channel": "MoS2", "host": "Y", "guest": "Si", "share": 0.3, "nitrogen": 0}, "what": "one periodic stack of amorphous Y₀.₇Si₀.₃O₁.₆₅ and monolayer MoS₂, with two interfaces", "formula": "Mo12Y30H8O75S24Si13", "method": "A stack is periodic, with one perfect trigonal prismatic sheet of 12 formula units between the two faces of a film of the insulator. The film was melted and quenched alone by the learned potential PET-MAD, with every mass set to 25 u, and four hydrogens on each face, which extra anions balance (two H₂O in an oxide). Restraints kept it within 21 Å, the anions apart, and each hydrogen on an anion near its face. That potential, with D3's dispersion, laid the sheet on the film and set the stack's height. Then r²SCAN+rVV10 relaxed its atoms for up to about eight steps at Γ, and r²SCAN at one other k-point lined up the sheet and the film's middle by the potentials at their atoms. The insulator's edges are medians over 6 cells of the glass alone, which PET-MAD quenched and r²SCAN relaxed. They are from PBE0 with 1/ε∞ of exact exchange, in one snapshot of PET-MAD's zero-point and 300 K vibrations. The sheet is cut from the 2H crystal, as r²SCAN+rVV10 relaxes that. Its edges are the free sheet's in HSE06, each moved as spin–orbit coupling moves r²SCAN's. The code is our DFT code, but for the crystal, the spin–orbit shifts and the glass's ε∞, which are VASP's.", "check_against_measurements": {"summary": "This method failed its check, against 20 barriers for holes by photoemission on MoS₂ and WS₂ of one or more layers. A change of insulator was 1.31 eV off (root mean square), where 0.5 was allowed and predicting no change gives 1.28. The values were 1.0 eV off, and the worst, one each of TiO₂ and ZnO, 2.5 eV. Three changes of channel on silica were 0.95 eV off, against 0.57. Six conduction edges by internal photoemission were from 0.4 eV too low to 1.4 eV too high. These figures are from before hydrogen was tethered to the anions in the melt. The channel's gap, which the barrier for electrons subtracts, is unchecked, as are the density, the permittivity and the bonds.", "properties": {}}, "caveats": ["The barriers rest on the dipoles of the film's faces, which the potential and the assumed amount of hydrogen set, and the standard errors leave that out. The potential feels no long-range field, and nothing keeps a film unpolarised. So a stack's barriers are for the film's middle, between faces whose own can differ by 2 eV. An insulator that is grown on a sheet may meet it quite differently, and its screening of the sheet's gap isn't included.", "A stack has a gap if r²SCAN gives it over 0.3 eV at its one k-point. The others are averaged in, and the mean is unsound if they are the majority.", "By our own rule, a cell is partly crystallised if its cations' strongest Bragg peak is over half a perfect crystal's. Glassy ones have 0.15 to 0.4 of it, and some lie between.", "The hybrid's gaps of these glasses can miss those of real films by about 2 eV either way. Silica's is 9.9 eV against a measured 8.9 (Afanas'ev and Stesmans, 2000).", "The quick quench leaves defects in some films, such as molecules of water, or silicon with under four anions."], "this_stack": {"electron_barrier_ev": 3.126, "hole_barrier_ev": 1.336, "r2scan_gap_at_one_k_point_ev": 1.801}, "mean_of_all_stacks": {"electron_barrier_ev": 3.145, "hole_barrier_ev": 1.318, "percent_with_a_gap": 100.0}, "partly_crystallised": false, "strongest_bragg_peak_of_the_cations": 0.245, "closest_pair_across_without_hydrogen": {"atoms": "S–O", "angstrom": 2.9}, "hydrogens_on_no_anion": 0, "quench_ps": 14.7, "structure_from_learned_potential": {"lattice_angstrom": [[11.0, 0.0, 0.0], [-5.5, 9.526, 0.0], [0.0, 0.0, 24.597]], "sites_fractional": [["Mo", 0.1724, 0.6637, 0.0528], ["S", 0.84, 0.3298, 0.9884], ["S", 0.8361, 0.3256, 0.1133], ["Mo", 0.3391, 0.9951, 0.0512], ["S", 0.0079, 0.6631, 0.9884], ["S", 0.0045, 0.6632, 0.115], ["Mo", 0.1715, 0.1614, 0.0522], ["S", 0.8391, 0.8281, 0.9876], ["S", 0.8386, 0.8284, 0.1138], ["Mo", 0.34, 0.4961, 0.0532], ["S", 0.0058, 0.1621, 0.9882], ["S", 0.0041, 0.1604, 0.1152], ["Mo", 0.506, 0.8288, 0.0512], ["S", 0.1725, 0.4958, 0.9911], ["S", 0.171, 0.495, 0.1157], ["Mo", 0.5056, 0.3279, 0.0514], ["S", 0.1725, 0.9949, 0.9886], ["S", 0.1721, 0.9944, 0.1147], ["Mo", 0.6721, 0.6618, 0.0508], ["S", 0.339, 0.3307, 0.9901], ["S", 0.3394, 0.3281, 0.1156], ["Mo", 0.8395, 0.9952, 0.051], ["S", 0.504, 0.6611, 0.9885], ["S", 0.5079, 0.6638, 0.115], ["Mo", 0.6713, 0.1606, 0.0502], ["S", 0.3384, 0.8277, 0.9884], ["S", 0.3406, 0.8308, 0.1152], ["Mo", 0.8397, 0.4961, 0.0511], ["S", 0.5039, 0.1612, 0.9874], ["S", 0.5062, 0.1616, 0.114], ["Mo", 0.0055, 0.8283, 0.0512], ["S", 0.6721, 0.4941, 0.9876], ["S", 0.6726, 0.4958, 0.1142], ["Mo", 0.0044, 0.3265, 0.0521], ["S", 0.6734, 0.9944, 0.9876], ["S", 0.6733, 0.9963, 0.1139], ["Si", 0.5638, 0.6437, 0.7633], ["O", 0.197, 0.4037, 0.4462], ["O", 0.7527, 0.0829, 0.7634], ["Y", 0.6683, 0.4475, 0.8478], ["Y", 0.3473, 0.775, 0.8344], ["O", 0.7398, 0.745, 0.3316], ["Y", 0.983, 0.4411, 0.8292], ["Si", 0.2759, 0.5072, 0.5602], ["O", 0.5603, 0.6384, 0.4325], ["O", 0.2202, 0.8632, 0.4034], ["Y", 0.7001, 0.9184, 0.7033], ["O", 0.0222, 0.1336, 0.4754], ["Y", 0.5867, 0.1073, 0.6221], ["O", 0.3166, 0.6942, 0.382], ["O", 0.1452, 0.344, 0.5482], ["O", 0.2249, 0.825, 0.6981], ["Y", 0.498, 0.7506, 0.4909], ["O", 0.1578, 0.6231, 0.7704], ["O", 0.5238, 0.8972, 0.8796], ["O", 0.4463, 0.0071, 0.3598], ["O", 0.4447, 0.7486, 0.2712], ["O", 0.8923, 0.4631, 0.2158], ["O", 0.5517, 0.2259, 0.8365], ["O", 0.7629, 0.3275, 0.3058], ["Y", 0.0809, 0.9903, 0.4386], ["O", 0.4353, 0.0917, 0.6896], ["O", 0.1756, 0.2619, 0.6891], ["O", 0.4167, 0.959, 0.7759], ["O", 0.2267, 0.0097, 0.5037], ["O", 0.9426, 0.5548, 0.541], ["O", 0.0262, 0.9085, 0.3426], ["O", 0.2545, 0.1683, 0.7751], ["O", 0.941, 0.7706, 0.4726], ["O", 0.4163, 0.5235, 0.5298], ["O", 0.7196, 0.2872, 0.669], ["Si", 0.7486, 0.9361, 0.5646], ["Y", 0.5896, 0.2487, 0.3565], ["O", 0.5792, 0.7911, 0.7843], ["O", 0.3788, 0.202, 0.3091], ["Y", 0.8907, 0.4325, 0.6169], ["O", 0.0105, 0.5689, 0.6838], ["O", 0.9842, 0.7314, 0.755], ["O", 0.9973, 0.5579, 0.4303], ["O", 0.3185, 0.5288, 0.6247], ["Y", 0.507, 0.6915, 0.3461], ["O", 0.6905, 0.9733, 0.5095], ["O", 0.5565, 0.3696, 0.7325], ["Y", 0.3318, 0.0802, 0.8361], ["Si", 0.2952, 0.2714, 0.3394], ["O", 0.8997, 0.9466, 0.5661], ["Y", 0.1093, 0.491, 0.382], ["Y", 0.1327, 0.7243, 0.4909], ["O", 0.3984, 0.5233, 0.7621], ["O", 0.8073, 0.4156, 0.7802], ["O", 0.8556, 0.9289, 0.4046], ["O", 0.9496, 0.2713, 0.2605], ["Y", 0.7246, 0.984, 0.843], ["Y", 0.0274, 0.1129, 0.7625], ["O", 0.6559, 0.2753, 0.5515], ["Y", 0.8829, 0.7238, 0.5621], ["O", 0.6565, 0.4373, 0.4097], ["Y", 0.791, 0.0866, 0.4318], ["Y", 0.242, 0.9571, 0.3235], ["Si", 0.3892, 0.8646, 0.4005], ["O", 0.9262, 0.2959, 0.4823], ["O", 0.7414, 0.0293, 0.6146], ["O", 0.8898, 0.5712, 0.8705], ["Y", 0.4639, 0.0911, 0.4897], ["O", 0.1127, 0.8238, 0.5754], ["Y", 0.5524, 0.578, 0.6169], ["O", 0.8557, 0.2231, 0.8685], ["O", 0.2595, 0.6309, 0.5315], ["Y", 0.3616, 0.2425, 0.6887], ["Y", 0.4101, 0.4124, 0.4472], ["Si", 0.8747, 0.901, 0.3403], ["O", 0.6738, 0.5211, 0.5271], ["Si", 0.5681, 0.3638, 0.5503], ["Y", 0.639, 0.212, 0.7547], ["O", 0.8813, 0.0232, 0.3015], ["O", 0.6201, 0.6762, 0.6992], ["O", 0.2085, 0.0931, 0.6109], ["O", 0.9542, 0.2422, 0.3676], ["O", 0.4848, 0.4745, 0.876], ["O", 0.0051, 0.3324, 0.6396], ["O", 0.3858, 0.8684, 0.4699], ["O", 0.494, 0.3558, 0.6081], ["Y", 0.7644, 0.6623, 0.4158], ["Si", 0.0941, 0.6918, 0.7279], ["O", 0.3842, 0.4402, 0.3518], ["Y", 0.7659, 0.5468, 0.7179], ["O", 0.9215, 0.0034, 0.6908], ["O", 0.3932, 0.0173, 0.5743], ["O", 0.6558, 0.1893, 0.435], ["Si", 0.9095, 0.3963, 0.2729], ["Si", 0.0734, 0.2954, 0.4869], ["O", 0.2242, 0.5376, 0.8671], ["O", 0.5586, 0.8791, 0.4031], ["O", 0.4989, 0.907, 0.6784], ["Si", 0.9836, 0.1935, 0.3091], ["O", 0.4522, 0.2818, 0.5029], ["O", 0.1956, 0.8565, 0.8531], ["Y", 0.0304, 0.1452, 0.6225], ["O", 0.2302, 0.7816, 0.2727], ["O", 0.2234, 0.1814, 0.8789], ["O", 0.9094, 0.9467, 0.8265], ["O", 0.0447, 0.5207, 0.3031], ["O", 0.0868, 0.3347, 0.7835], ["Si", 0.2298, 0.9892, 0.5709], ["Y", 0.8092, 0.4106, 0.4741], ["O", 0.6329, 0.769, 0.5698], ["O", 0.7724, 0.5938, 0.6319], ["Y", 0.1647, 0.451, 0.6994], ["Y", 0.2835, 0.3752, 0.828], ["O", 0.6849, 0.6187, 0.7927], ["Si", 0.3871, 0.9342, 0.7112], ["Y", 0.9738, 0.7847, 0.8404], ["O", 0.1477, 0.2288, 0.3079], ["O", 0.2691, 0.1947, 0.3998], ["H", 0.4903, 0.7772, 0.2365], ["H", 0.152, 0.6835, 0.2797], ["H", 0.7966, 0.4317, 0.2061], ["H", 0.3182, 0.7702, 0.27], ["H", 0.2047, 0.1749, 0.9172], ["H", 0.2276, 0.5347, 0.9065], ["H", 0.505, 0.5518, 0.8998], ["H", 0.8317, 0.2302, 0.9057]]}, "structure_after_r2scan": {"lattice_angstrom": [[11.0, 0.0, 0.0], [-5.5, 9.526, 0.0], [0.0, 0.0, 24.597]], "sites_fractional": [["Mo", 0.1992, 0.6501, 0.0567], ["S", 0.8676, 0.3176, 0.9925], ["S", 0.8643, 0.3141, 0.1186], ["Mo", 0.3659, 0.9824, 0.0556], ["S", 0.034, 0.6492, 0.992], ["S", 0.0325, 0.6505, 0.1194], ["Mo", 0.1992, 0.1496, 0.0565], ["S", 0.8661, 0.8158, 0.9915], ["S", 0.8662, 0.8156, 0.1186], ["Mo", 0.3671, 0.4833, 0.0571], ["S", 0.0325, 0.1498, 0.9927], ["S", 0.0314, 0.1481, 0.1199], ["Mo", 0.5326, 0.8166, 0.0553], ["S", 0.2001, 0.4824, 0.9944], ["S", 0.1987, 0.4825, 0.1204], ["Mo", 0.5327, 0.3155, 0.0561], ["S", 0.1999, 0.9838, 0.9922], ["S", 0.199, 0.9817, 0.1193], ["Mo", 0.6992, 0.6493, 0.0552], ["S", 0.367, 0.3176, 0.9939], ["S", 0.3666, 0.3157, 0.1203], ["Mo", 0.8658, 0.9825, 0.0556], ["S", 0.5315, 0.6492, 0.9924], ["S", 0.5345, 0.6514, 0.1194], ["Mo", 0.6991, 0.1488, 0.0548], ["S", 0.3644, 0.8149, 0.9922], ["S", 0.3669, 0.817, 0.1196], ["Mo", 0.8667, 0.4833, 0.0557], ["S", 0.5316, 0.149, 0.9918], ["S", 0.5333, 0.1485, 0.1191], ["Mo", 0.033, 0.8157, 0.0552], ["S", 0.6988, 0.4815, 0.992], ["S", 0.6996, 0.4832, 0.1189], ["Mo", 0.0321, 0.315, 0.0565], ["S", 0.6995, 0.982, 0.9913], ["S", 0.6993, 0.9832, 0.1189], ["Si", 0.5533, 0.645, 0.7597], ["O", 0.2001, 0.4058, 0.4422], ["O", 0.7482, 0.0818, 0.7598], ["Y", 0.6512, 0.4467, 0.8415], ["Y", 0.334, 0.7743, 0.8344], ["O", 0.7365, 0.7501, 0.3286], ["Y", 0.9711, 0.4424, 0.829], ["Si", 0.2668, 0.5112, 0.5575], ["O", 0.5693, 0.6474, 0.4313], ["O", 0.2101, 0.8575, 0.4019], ["Y", 0.6891, 0.9169, 0.6986], ["O", 0.0097, 0.1379, 0.4744], ["Y", 0.5772, 0.1171, 0.6235], ["O", 0.3072, 0.6899, 0.3842], ["O", 0.1364, 0.3482, 0.5452], ["O", 0.2156, 0.8325, 0.6996], ["Y", 0.4928, 0.754, 0.4877], ["O", 0.1489, 0.6262, 0.7702], ["O", 0.5145, 0.8825, 0.8803], ["O", 0.4375, 0.0103, 0.3618], ["O", 0.4467, 0.757, 0.2722], ["O", 0.8878, 0.47, 0.2168], ["O", 0.5396, 0.2223, 0.8369], ["O", 0.7579, 0.3304, 0.3054], ["Y", 0.0735, 0.9992, 0.4377], ["O", 0.4259, 0.0984, 0.6918], ["O", 0.1637, 0.2638, 0.6886], ["O", 0.4106, 0.9611, 0.7768], ["O", 0.2206, 0.0108, 0.5015], ["O", 0.9334, 0.5609, 0.5388], ["O", 0.0192, 0.9083, 0.3428], ["O", 0.2395, 0.1728, 0.7758], ["O", 0.9343, 0.7824, 0.472], ["O", 0.4089, 0.528, 0.5278], ["O", 0.7105, 0.3011, 0.6706], ["Si", 0.7379, 0.9437, 0.5627], ["Y", 0.5819, 0.2508, 0.3557], ["O", 0.5677, 0.7929, 0.7797], ["O", 0.3741, 0.2026, 0.3072], ["Y", 0.8827, 0.4387, 0.6151], ["O", 0.01, 0.5717, 0.6815], ["O", 0.9688, 0.7253, 0.7523], ["O", 0.9689, 0.5706, 0.4256], ["O", 0.3084, 0.5301, 0.6222], ["Y", 0.5018, 0.6914, 0.347], ["O", 0.6825, 0.9813, 0.507], ["O", 0.5453, 0.369, 0.74], ["Y", 0.3185, 0.0815, 0.8345], ["Si", 0.2943, 0.2749, 0.3387], ["O", 0.8885, 0.9527, 0.5647], ["Y", 0.0893, 0.4919, 0.3864], ["Y", 0.1221, 0.7318, 0.4896], ["O", 0.3883, 0.5223, 0.7605], ["O", 0.7999, 0.4151, 0.7789], ["O", 0.8505, 0.9386, 0.401], ["O", 0.9485, 0.2783, 0.2585], ["Y", 0.7122, 0.9784, 0.8394], ["Y", 0.0097, 0.1159, 0.7592], ["O", 0.6531, 0.2809, 0.5526], ["Y", 0.8753, 0.7311, 0.5611], ["O", 0.6425, 0.4372, 0.4105], ["Y", 0.7861, 0.0923, 0.4294], ["Y", 0.2358, 0.9594, 0.3235], ["Si", 0.3782, 0.8626, 0.4004], ["O", 0.9363, 0.3205, 0.4717], ["O", 0.7294, 0.0371, 0.6126], ["O", 0.8713, 0.5723, 0.8686], ["Y", 0.4587, 0.0914, 0.4884], ["O", 0.1045, 0.8298, 0.5741], ["Y", 0.543, 0.5804, 0.6119], ["O", 0.833, 0.2201, 0.8651], ["O", 0.2472, 0.6316, 0.528], ["Y", 0.3536, 0.2511, 0.6912], ["Y", 0.4213, 0.421, 0.446], ["Si", 0.8704, 0.9067, 0.3376], ["O", 0.6589, 0.523, 0.5302], ["Si", 0.5596, 0.3632, 0.552], ["Y", 0.6332, 0.21, 0.7561], ["O", 0.8833, 0.0294, 0.2972], ["O", 0.606, 0.6735, 0.6953], ["O", 0.2006, 0.0996, 0.6084], ["O", 0.9482, 0.245, 0.3648], ["O", 0.4737, 0.4778, 0.8754], ["O", 0.9946, 0.3343, 0.6371], ["O", 0.3777, 0.8701, 0.4696], ["O", 0.4876, 0.3558, 0.6104], ["Y", 0.7748, 0.6658, 0.4098], ["Si", 0.0854, 0.6931, 0.7268], ["O", 0.3901, 0.4428, 0.3508], ["Y", 0.7529, 0.5397, 0.7151], ["O", 0.9106, 0.0046, 0.6871], ["O", 0.3867, 0.0249, 0.5739], ["O", 0.6509, 0.195, 0.4343], ["Si", 0.9061, 0.4004, 0.2734], ["Si", 0.0734, 0.3032, 0.4826], ["O", 0.2103, 0.5378, 0.8674], ["O", 0.5489, 0.8791, 0.402], ["O", 0.4896, 0.9143, 0.6779], ["Si", 0.9835, 0.1998, 0.3068], ["O", 0.4455, 0.2812, 0.5041], ["O", 0.1823, 0.8572, 0.8508], ["Y", 0.0236, 0.1502, 0.6197], ["O", 0.2297, 0.7854, 0.2726], ["O", 0.2222, 0.1892, 0.8809], ["O", 0.8985, 0.9488, 0.8243], ["O", 0.0396, 0.5226, 0.305], ["O", 0.0745, 0.3376, 0.7829], ["Si", 0.2227, 0.9951, 0.5692], ["Y", 0.7972, 0.4134, 0.4737], ["O", 0.6214, 0.777, 0.5689], ["O", 0.769, 0.5975, 0.6306], ["Y", 0.153, 0.4535, 0.6972], ["Y", 0.2707, 0.375, 0.8263], ["O", 0.6772, 0.6258, 0.7896], ["Si", 0.3786, 0.9397, 0.712], ["Y", 0.9583, 0.7835, 0.8363], ["O", 0.1479, 0.2366, 0.3068], ["O", 0.2669, 0.1959, 0.3987], ["H", 0.4921, 0.7826, 0.2374], ["H", 0.1529, 0.6874, 0.2802], ["H", 0.7941, 0.4532, 0.2108], ["H", 0.3188, 0.7761, 0.27], ["H", 0.219, 0.1957, 0.9198], ["H", 0.2184, 0.5345, 0.9065], ["H", 0.5028, 0.5695, 0.8901], ["H", 0.7891, 0.2252, 0.8984]]}, "definitions": "The barrier for holes is the channel's valence edge less the insulator's, and that for electrons is the insulator's conduction edge less the channel's. By our own rule, the glass's valence edge passes over one filled level for every 20 anions, which in oxides usually puts it 0.2 to 0.7 eV under the highest, and with nitrogen can put it further. Its conduction edge passes over up to as many empty levels that are spread over fewer than ten atoms.", "run_times": ["r²SCAN and HSE06 on the channel in our DFT code, 2 runs (3 to 12 atoms): 8 to 30 s each on 16 vCPUs (AMD EPYC, Intel Xeon).", "melt, quench and vibrations of the glass with PET-MAD, 6 runs (106 atoms): 1,943 to 2,225 s each on 4 vCPUs (AMD EPYC).", "r²SCAN relaxation of the glass in our DFT code, 6 runs (106 atoms): 108 to 1,017 s each on 16 vCPUs (AMD EPYC, Intel Xeon).", "levels of the glass in our DFT code, once with HSE06 and twice with dielectric-dependent PBE0, 6 runs (106 atoms): 289 to 596 s each on 16 vCPUs (AMD EPYC, Intel Xeon).", "melt and quench of the film with PET-MAD, 16 runs (126 atoms): 1,366 to 2,150 s each on 4 vCPUs (AMD EPYC).", "relaxation of the sheet on the film with PET-MAD and D3, 16 runs (162 atoms): 492 to 650 s each on 4 vCPUs (AMD EPYC).", "r²SCAN+rVV10 relaxation of the stack in our DFT code, 16 runs (162 atoms): 65 to 199 s each on 16 vCPUs (AMD EPYC, Intel Xeon)."]}